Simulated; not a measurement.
{"formula": "CaAl2Si2O7(OH)2·H2O", "space_group": "Pnma", "property": "band gap", "method": {"name": "HSE06, without phonons or spin–orbit coupling, but for the values that name the coupling", "program": "dft"}, "structure": {"cell": {"a": 13.09, "b": 5.86, "c": 8.774}, "sites": [["Ca", "4c", 0.2486, 0.25, 0.0805], ["Al", "4a", 0, 0, 0], ["Al", "4b", 0, 0, 0.5], ["H", "4c", 0.1006, 0.25, 0.3198], ["H", "4c", 0.2167, 0.25, 0.4508], ["H", "4c", 0.3284, 0.25, 0.3801], ["H", "4c", 0.4716, 0.25, 0.2815], ["Si", "4c", 0.1345, 0.25, 0.7278], ["Si", "4c", 0.3685, 0.25, 0.73], ["O", "4c", 0.0395, 0.25, 0.3804], ["O", "4c", 0.0657, 0.25, 0.8847], ["O", "4c", 0.2537, 0.25, 0.3558], ["O", "4c", 0.2513, 0.25, 0.7994], ["O", "4c", 0.4374, 0.25, 0.8868], ["O", "4c", 0.4493, 0.25, 0.3887], ["O", "8d", 0.1157, 0.5219, 0.1288], ["O", "8d", 0.1208, 0.0266, 0.6211]], "relaxed_in": "r²SCAN", "starting_structure": "a measured one from the Crystallography Open Database"}, "values": {"band_gap_eV": 7.11, "gap_type": "direct", "valence_top_at": "Γ", "conduction_bottom_at": "Γ", "least_direct_gap_eV": 7.11, "band_gap_with_spin_orbit_eV": 7.11}, "ground_state": {"method": "r²SCAN", "program": "dft", "energy_above_hull_meV_per_atom": 0, "band_gap_eV": 6.0, "magnetic_order": "none"}, "notes_on_the_results": {"notes": ["Spin–orbit coupling doesn't change the gap in r²SCAN on this structure, and so is taken not to change HSE06's."], "on_the_method": {"known_error": "In our tests on 19 crystals other than halides to which it gave over 6 eV, HSE06 missed the measured gap, mostly an edge of absorption, by 0.65 eV on average, and was usually too narrow."}}, "run_times": {"this_property": ["HSE06 single point with band energies (76 atoms, 18 k-points, bands at 6 k-points): 48 s on 32 vCPUs (AMD EPYC).", "r²SCAN+SOC single point with band energies (76 atoms, 16 k-points, with a search for the band edges over many further k-points): 45 s on 16 vCPUs (AMD EPYC).", "Together these used 38 vCPU-minutes.", "Of these, the runs added for a study of the band edges with spin–orbit coupling (methods run: r²SCAN+SOC) used 12 vCPU-minutes.", "A calculation may also rest on runs that weren't added for it."]}}